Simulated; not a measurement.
{"formula": "Nb3MoRu2", "space_group": "Cmmm", "property": "orbital make-up of the electronic states", "method": {"name": "r²SCAN, with Löwdin's projections of the states", "program": "our DFT code", "known_error": "In our tests on 61 crystals, our DFT code and VASP agreed within 0.05 eV on a centre and 1 point on a share nine times in ten, but another choice of orbitals often changes a share by 10 to 60% of itself, and typically moves a centre by 0.1 eV, or by 0.3 for an early metal's d and 0.7 for a metal's p."}, "notes": ["Our DFT code projects the states on free atoms' orbitals, made orthogonal by Löwdin's method, and our own script averages over energy, so counts and shares are approximate.", "A shell's centre is the mean energy of the middle 80% of its filled states, over all its element's atoms, and its marks are the means around their 10% and 90% points. Its count includes its share of the bonds, so a formally empty shell has one too.", "Energies are from the Fermi level, and states are counted down to −12 eV, or −17 for Nb 4d and Mo 4d. A shell may have gaps between its marks, so its centre is a mean and needn't be a level. Weight in a distant band can pull a mark far out, and the centre too.", "Densities of states are of both spins, and are converged to about 5%, except beside narrow peaks and in dips. Those at the Fermi level are averaged over about 0.1 eV, so beside a steep edge they take in its tail.", "The rest of the states lies in shells that aren't named, such as most elements' outer s, or in no orbital, as between the atoms. Most metals' empty p shells aren't projected on, so their neighbours' counts and shares take in part of that weight."], "values": {"filled_shells": {"Nb 4d": {"electrons_per_atom": 4.0, "centre_eV": -3.21, "lower_mark_eV": -5.0, "upper_mark_eV": -1.1}, "Mo 4d": {"electrons_per_atom": 5.3, "centre_eV": -2.69, "lower_mark_eV": -4.7, "upper_mark_eV": -1.1}, "Ru 4d": {"electrons_per_atom": 7.2, "centre_eV": -3.41, "lower_mark_eV": -5.0, "upper_mark_eV": -1.6}}, "states_at_the_fermi_level_per_eV_per_atom": 0.61, "mean_states_per_eV_per_atom_in_ranges_from_the_fermi_level": {"−1.5 to 0 eV": 0.5, "−0.3 to 0 eV": 0.42, "0 to 0.3 eV": 1.05, "0 to 1.5 eV": 1.3}, "shares_at_the_fermi_level_percent": {"Nb 4d": 53, "Ru 4d": 33, "Mo 4d": 6, "the rest": 8}, "states_at_the_fermi_level_per_eV_per_atom_of_its_element": {"Nb 4d": 0.65, "Mo 4d": 0.22, "Ru 4d": 0.61}}, "structure": {"cell": {"a": 4.481, "b": 13.487, "c": 3.184}, "sites": [["Nb", "2a", 0, 0, 0], ["Nb", "4i", 0, 0.3361, 0], ["Mo", "2c", 0.5, 0, 0.5], ["Ru", "4j", 0, 0.1696, 0.5]], "relaxed_in": "r²SCAN", "starting_structure": "a calculated one from the Alexandria database"}, "ground_state": {"method": "r²SCAN", "program": "our DFT code", "energy_above_hull_meV_per_atom": 15, "magnetic_order": "none"}, "notes_on_the_results": {"notes": ["Within 1.5 eV of the Fermi level the density of states, per eV and atom and averaged over about 0.1 eV, is highest (1.54) at +1.05 eV. Within 1.5 eV of the Fermi level it is lowest (0.34) at −0.55 eV."]}, "run_times": {"this_property": ["Our DFT code, r²SCAN single point with density of states (6 atoms, 704 k-points, 5,376-point k-mesh for the density of states): 22 s on 16 vCPUs (AMD EPYC)."]}}